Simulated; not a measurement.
{"formula": "La3Si2", "space_group": "P4/mbm", "property": "relaxed structure and formation energy", "method": {"name": "r²SCAN", "program": "dft", "known_error": "On alloys and other crystals with few anions or none in our tests, it missed measured formation enthalpies by 0.05 eV per atom and volumes by 1.5% on average."}, "notes": ["A learned potential took the relaxation's first steps, and DFT finished it. No distortion of lower symmetry was looked for, except any that an order of spins or orbitals brings, so the crystal may be unstable against one.", "The hull is built from a list of measured and predicted phases of these elements, in the same method. Most of those were relaxed by a learned potential and then loosely by DFT, which in a few left the potential's cell as it was.", "The states at the Fermi level are averaged over about 0.1 eV.", "A label such as La1 counts that element's sites, in the structure's order.", "The formation energy is relative to double hcp La and diamond Si.", "Our list of phases has no other structure of this formula, so none was compared."], "caution": "Some of these results are doubtful; see the notes after them.", "values": {"formation_energy_eV_per_atom": -0.704, "energy_above_hull_meV_per_atom": 12, "cohesive_energy_eV_per_atom": 4.93, "band_gap_eV": 0.0, "states_at_fermi_level_per_eV_per_atom": 0.8, "unenhanced_sommerfeld_coefficient_mJ_per_K2_per_mol_of_atoms": 1.88, "density_g_per_cm3": 5.55, "volume_Å3_per_atom": 28.28, "magnetic_order": "ferromagnetic", "kind_of_order_is_decided_in_this_method": false, "net_moment_μB_per_formula_unit": 0.73, "dimensions_of_bonding": 3, "is_polar": false, "nearest_neighbours_Å": {"Si–Si": 2.44, "La–Si": 3.23}, "neighbours": {"La1": "4 Si at 3.23 Å and 8 La at 3.69 Å", "La2": "6 Si (4 at 3.23 and 2 at 3.29 Å) and 5 La (4 at 3.69 and 1 at 3.97 Å)", "Si": "1 Si at 2.44 Å and 8 La (6 at 3.23 and 2 at 3.29 Å)"}, "lowest_mixture_of_other_formulas": [{"formula": "La5Si3", "space_group": "I4/mcm", "share_of_atoms": 0.533, "formation_energy_eV_per_atom": -0.676, "structure_is_from": "the Materials Project"}, {"formula": "La4Si3", "space_group": "I-43d", "share_of_atoms": 0.467, "formation_energy_eV_per_atom": -0.762, "structure_is_by_analogy": true}], "energy_above_that_mixture_meV_per_atom": 12}, "measured": ["Measured: density 5.633 g/cm³ (X-ray)."], "structure": {"cell": {"a": 7.954, "c": 4.47}, "sites": [["La", "2a", 0, 0, 0], ["La", "4h", 0.1763, 0.6763, 0.5], ["Si", "4g", 0.3914, 0.8914, 0]], "relaxed_in": "r²SCAN", "before_relaxation": {"source": "a calculated one from the Materials Project", "space_group": "P4/mbm", "cell": {"a": 7.956, "c": 4.459}, "sites": [["La", "2a", 0, 0, 0], ["La", "4h", 0.1759, 0.6759, 0.5], ["Si", "4g", 0.391, 0.891, 0]]}}, "notes_on_the_results": {"notes": ["The relaxed crystal is itself among the listed phases, one from the Materials Project, and the Materials Project or the COD lists a sample in its space group.", "The magnetic order is undecided, since the lowest states are too close to rank with confidence. DFT often gives a metal weak moments that the real one lacks, so this one's may not be real."]}, "run_times": {"relaxation_and_ground_state": ["r²SCAN single point, 8 runs (10 atoms): from 4 s (160 k-points, light settings) to 60 s (192 k-points, spin-polarised, light settings) on 4 vCPUs, summing to 3.7 min.", "r²SCAN single point, 5 runs (spin-polarised): from 19 s (20 atoms, 96 k-points, light settings) to 88 s (10 atoms, 160 k-points, light settings) on 16 vCPUs (AMD EPYC), summing to 3.9 min.", "r²SCAN single point (20 atoms, 96 k-points, spin-polarised, light settings): 23 s on one H100 GPU.", "r²SCAN relaxation, 3 runs (10 atoms): from 8 s (160 k-points, 4 steps) to 62 s (160 k-points, spin-polarised, 5 steps) on 16 vCPUs, summing to 83 s.", "r²SCAN single point with band energies (10 atoms, 350 k-points, bands at 90 k-points, spin-polarised): 18 s on 16 vCPUs (AMD EPYC).", "Together these used 1.7 vCPU-hours and 23 s of an H100."]}}